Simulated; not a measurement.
{"formula": "Ni3RhAl4", "space_group": "P4/mmm", "property": "orbital make-up of the electronic states", "method": {"name": "r²SCAN, with Löwdin's projections of the states", "program": "our DFT code", "known_error": "In our tests on 61 crystals, our DFT code and VASP agreed within 0.05 eV on a centre and 1 point on a share nine times in ten, but another choice of orbitals often changes a share by 10 to 60% of itself, and typically moves a centre by 0.1 eV, or by 0.3 for an early metal's d and 0.7 for a metal's p."}, "notes": ["Our DFT code projects the states on free atoms' orbitals, made orthogonal by Löwdin's method, and our own script averages over energy, so counts and shares are approximate.", "A shell's centre is the mean energy of the middle 80% of its filled states, over all its element's atoms, and its marks are the means around their 10% and 90% points. Its count includes its share of the bonds, so a formally empty shell has one too.", "Energies are from the Fermi level, and states are counted down to −12 eV, or −17 for Al 3p. A shell may have gaps between its marks, so its centre is a mean and needn't be a level. Weight in a distant band can pull a mark far out, and the centre too.", "Densities of states are of both spins, and are converged to about 5%, except beside narrow peaks and in dips. Those at the Fermi level are averaged over about 0.1 eV, so beside a steep edge they take in its tail.", "The rest of the states lies in shells that aren't named, such as most elements' outer s, or in no orbital, as between the atoms. Most metals' empty p shells aren't projected on, so their neighbours' counts and shares take in part of that weight."], "values": {"filled_shells": {"Ni 3d": {"electrons_per_atom": 9.0, "centre_eV": -2.39, "lower_mark_eV": -4.0, "upper_mark_eV": -1.1}, "Rh 4d": {"electrons_per_atom": 8.5, "centre_eV": -3.47, "lower_mark_eV": -5.9, "upper_mark_eV": -1.7}, "Al 3p": {"electrons_per_atom": 2.3, "centre_eV": -4.6, "lower_mark_eV": -8.4, "upper_mark_eV": -1.3}}, "states_at_the_fermi_level_per_eV_per_atom": 0.33, "mean_states_per_eV_per_atom_in_ranges_from_the_fermi_level": {"−1.5 to 0 eV": 0.43, "−0.3 to 0 eV": 0.43, "0 to 0.3 eV": 0.3, "0 to 1.5 eV": 0.29}, "shares_at_the_fermi_level_percent": {"Ni 3d": 48, "Al 3p": 30, "Rh 4d": 9, "the rest": 13}, "states_at_the_fermi_level_per_eV_per_atom_of_its_element": {"Ni 3d": 0.42, "Rh 4d": 0.24, "Al 3p": 0.2}}, "structure": {"cell": {"a": 2.901, "c": 11.532}, "sites": [["Ni", "1a", 0, 0, 0], ["Ni", "2g", 0, 0, 0.2456], ["Rh", "1b", 0, 0, 0.5], ["Al", "2h", 0.5, 0.5, 0.1223], ["Al", "2h", 0.5, 0.5, 0.3668]], "relaxed_in": "r²SCAN", "starting_structure": "a calculated one from the Alexandria database"}, "ground_state": {"method": "r²SCAN", "program": "our DFT code", "energy_above_hull_meV_per_atom": 12, "magnetic_order": "none"}, "notes_on_the_results": {"notes": ["Within 1.5 eV of the Fermi level the density of states, per eV and atom and averaged over about 0.1 eV, is highest (0.63) at the lower end of that range. Within 1.5 eV of the Fermi level it is lowest (0.19) at the upper end of that range."]}, "run_times": {"this_property": ["Our DFT code, r²SCAN single point with density of states (8 atoms, 432 k-points, 3,174-point k-mesh for the density of states): 12 s on 16 vCPUs (AMD EPYC)."]}}